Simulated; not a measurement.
{"formula": "Er3Ru4Si12", "space_group": "Cmce", "property": "relaxed structure and formation energy", "method": {"name": "r²SCAN", "program": "our DFT code", "known_error": "On compounds of trivalent lanthanides with 4f in the core in our tests, it missed measured volumes by 1.5% and five formation enthalpies by 0.1 eV per atom on average. Its competing phases and elements may have used any of our builds. Put on one zero, their energies agreed within 0.13 meV per atom in nine of ten, but about one magnetic run in fifty ended in another state."}, "notes": ["A learned potential took the relaxation's first steps, and DFT finished it. No distortion of lower symmetry was looked for, except any that an order of spins or orbitals brings, so the crystal may be unstable against one.", "The hull is built from a list of measured and predicted phases of these elements, in the same method. Most of those were relaxed by a learned potential and then loosely by DFT, which in a few left the potential's cell as it was.", "The states at the Fermi level are averaged over about 0.1 eV.", "A label such as Er1 counts that element's sites, in the structure's order.", "The formation energy is relative to hcp Er (taken without spin, though weak 5d moments would lower that metal by about 20 meV per atom in r²SCAN with 4f frozen), hcp Ru and diamond Si.", "Our list of phases has no other structure of this formula, so none was compared.", "Er is calculated as trivalent, with its 4f electrons held in the core, so their moment and levels are left out. Its PAW file is pslibrary's, regenerated with an added f projector that was set by agreement with VASP.", "Holding 4f in the core leaves false steps in formation energy from one lanthanide to the next. The energy above the hull mostly cancels these steps. A frozen 4f shell overstates the lanthanides' contraction."], "values": {"formation_energy_eV_per_atom": -0.664, "energy_above_hull_meV_per_atom": 0, "band_gap_eV": 0.0, "states_at_fermi_level_per_eV_per_atom": 0.19, "unenhanced_sommerfeld_coefficient_mJ_per_K2_per_mol_of_atoms": 0.46, "density_g_per_cm3": 6.89, "volume_Å3_per_atom": 15.78, "magnetic_order_without_4f_moments": "none", "dimensions_of_bonding": 3, "is_polar": false, "nearest_neighbours_Å": {"Ru–Si": 2.31, "Er–Si": 2.95}, "neighbours": {"Er1": "12 Si (4 at 3.01 and 8 at 3.08 Å) and 6 Ru (2 at 3.12 and 4 at 3.18 Å)", "Er2": "12 Si at 2.95 to 3.20 Å and 4 Ru (2 at 3.20 and 2 at 3.23 Å)", "Ru1": "5 Si (1 at 2.31 and 4 at 2.40 Å) and 5 Er (1 at 3.12, 2 at 3.20 and 2 at 3.23 Å)", "Ru2": "7 Si (1 at 2.36, 2 at 2.39 and 4 at 2.51 Å), 1 Ru at 2.91 Å and 2 Er at 3.18 Å", "Si1": "1 Ru at 2.31 Å, 4 Si at 2.45 Å and 4 Er (2 at 2.95 and 2 at 2.99 Å)", "Si2": "3 Ru (1 at 2.36 and 2 at 2.39 Å), 4 Si at 2.61 Å and 2 Er at 3.01 Å", "Si3 and Si4": "2 Ru at 2.40 to 2.51 Å, 4 Si at 2.45 to 2.65 Å and 3 Er at 3.08 to 3.20 Å [2 more Si at 3.10 to 3.12 Å]"}, "lowest_mixture_of_other_formulas": [{"formula": "Er2Ru3Si5", "space_group": "Ibam", "share_of_atoms": 0.702, "formation_energy_eV_per_atom": -0.894, "structure_is_from": "the Materials Project"}, {"formula": "Si", "share_of_atoms": 0.251}, {"formula": "Er10Si17", "space_group": "Imm2", "share_of_atoms": 0.047, "formation_energy_eV_per_atom": -0.702, "structure_is_by_analogy": true}], "energy_above_that_mixture_meV_per_atom": -3}, "structure": {"cell": {"a": 18.406, "b": 8.069, "c": 8.073}, "sites": [["Er", "4a", 0, 0, 0], ["Er", "8e", 0.25, 0.2468, 0.25], ["Ru", "8d", 0.1693, 0, 0], ["Ru", "8f", 0, 0.1272, 0.6275], ["Si", "8d", 0.2945, 0, 0], ["Si", "8f", 0, 0.1665, 0.3339], ["Si", "16g", 0.1172, 0.004, 0.7276], ["Si", "16g", 0.1172, 0.2276, 0.5054]], "relaxed_in": "r²SCAN", "before_relaxation": {"source": "a calculated one from the Materials Project", "space_group": "Cmce", "cell": {"a": 18.414, "b": 8.07, "c": 8.076}, "sites": [["Er", "4a", 0, 0, 0], ["Er", "8e", 0.25, 0.2467, 0.25], ["Ru", "8d", 0.1692, 0, 0], ["Ru", "8f", 0, 0.1272, 0.6274], ["Si", "8d", 0.2944, 0, 0], ["Si", "8f", 0, 0.1664, 0.3339], ["Si", "16g", 0.1173, 0.0041, 0.7274], ["Si", "16g", 0.1172, 0.2273, 0.5052]]}}, "notes_on_the_results": {"notes": ["The relaxed crystal is itself among the listed phases, one from the Materials Project, and the Materials Project or the COD lists a sample in its space group.", "No lower state came from starting with parallel or opposed spins."]}, "run_times": {"relaxation_and_ground_state": ["The learned potential PET-OMat, first guess at the structure, which DFT may not use (38 atoms): 12 s on 4 vCPUs (AMD EPYC).", "Our DFT code, r²SCAN single point, 12 runs: from 5 s (38 atoms, 75 k-points, light settings) to 51 s (76 atoms, 36 k-points, spin-polarised, light settings) on 16 vCPUs (AMD EPYC), summing to 5.0 min.", "Our DFT code, r²SCAN relaxation (38 atoms, 64 k-points, 5 steps): 23 s on 16 vCPUs (AMD EPYC).", "Our DFT code, r²SCAN single point with band energies (38 atoms, 90 k-points, bands at 96 k-points): 47 s on 16 vCPUs (AMD EPYC).", "Together these used 1.7 vCPU-hours."]}}